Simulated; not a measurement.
{"formula": "Tl5US5", "space_group": "C2/m", "property": "altermagnetism and spin splitting", "method": {"name": "r²SCAN+rVV10", "program": "dft", "known_error": "Its classing of a given order agreed with a second analysis for all 137 antiferromagnets in our tests, so it is as sure as the calculated order and structure."}, "notes": ["The values leave out spin–orbit coupling.", "The remaining notes are on the crystal's structure and ground state.", "A partly filled 5f shell has several states in r²SCAN, and a calculation can end in one that is up to 0.1 eV per atom above the lowest, with another gap and another ranking of the magnetic orders.", "The moments on uranium are the spins alone, without the orbital moment, which opposes the spin and is usually as large or larger. The real moments on uranium, and their order, may be quite different, or they may vanish.", "r²SCAN puts the filled 5f levels of uranium too high and the empty ones too low, so the real gap may be much wider than r²SCAN's.", "With spin–orbit coupling a gap in r²SCAN+rVV10 is usually too narrow, so it needn't be nearer the real one than the gap without.", "r²SCAN+rVV10 can choose the wrong magnetic order, or give one to a crystal that really has none."], "values": {"is_altermagnet": false, "largest_spin_moment_within_a_sphere_μB": 1.21}, "structure": {"cell": {"a": 13.649, "b": 5.704, "c": 8.885, "beta": 114.55}, "sites": [["Tl", "2a", 0, 0, 0], ["Tl", "4i", 0.2932, 0, 0.1955], ["Tl", "4i", 0.3581, 0, 0.7095], ["U", "2c", 0, 0, 0.5], ["S", "2d", 0, 0.5, 0.5], ["S", "4i", 0.1353, 0, 0.8013], ["S", "4i", 0.1579, 0, 0.4095]], "relaxed_in": "r²SCAN+rVV10", "starting_structure": "a calculated one from the Alexandria database"}, "ground_state": {"method": "r²SCAN+rVV10", "program": "dft", "energy_above_hull_meV_per_atom": 52, "magnetic_order": "antiferromagnetic"}, "notes_on_the_results": {"notes": ["In the calculated order, spins are opposed in all of the U–U pairs at 5.70 Å and in half at 7.40 Å. The real crystal's pattern can be another.", "It isn't an altermagnet, since a translation takes one spin's atoms to the other's, which makes the two spins' bands the same at every k-point. None of the orders that were searched is one."]}}